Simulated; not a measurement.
{"formula": "LaScPd2Zn2", "space_group": "P-3m1", "property": "relaxed structure and formation energy", "method": {"name": "r²SCAN", "program": "dft", "known_error": "On alloys and other crystals with few anions or none in our tests, it missed measured formation enthalpies by 0.05 eV per atom and volumes by 1.5% on average. Its competing phases and elements may have used any of our builds. Put on one zero, their energies agreed within 0.13 meV per atom in nine of ten, but about one magnetic run in fifty ended in another state."}, "notes": ["A learned potential took the relaxation's first steps, and DFT finished it. No distortion of lower symmetry was looked for, except any that an order of spins or orbitals brings, so the crystal may be unstable against one.", "The hull is built from a list of measured and predicted phases of these elements, in the same method. Most of those were relaxed by a learned potential and then loosely by DFT, which in a few left the potential's cell as it was.", "In our tests the cohesive energies of 22 transition metals missed by 0.4 eV per atom on average, and a compound carries its elements' errors in proportion.", "The states at the Fermi level are averaged over about 0.1 eV.", "Our list of phases has no other structure of this formula, so none was compared."], "values": {"formation_energy_eV_per_atom": -0.704, "energy_above_hull_meV_per_atom": 27, "cohesive_energy_eV_per_atom": 3.89, "band_gap_eV": 0.0, "states_at_fermi_level_per_eV_per_atom": 0.77, "unenhanced_sommerfeld_coefficient_mJ_per_K2_per_mol_of_atoms": 1.82, "density_g_per_cm3": 7.37, "volume_Å3_per_atom": 19.81, "magnetic_order": "none", "dimensions_of_bonding": 3, "is_polar": false, "nearest_neighbours_Å": {"Pd–Zn": 2.56, "Sc–Zn": 2.91, "La–Pd": 3.31}, "neighbours": {"La": "6 Pd at 3.31 Å, 6 Zn at 3.31 Å and 2 Sc at 3.48 Å", "Sc": "6 Zn at 2.91 Å, 6 Pd at 2.91 Å and 2 La at 3.48 Å", "Pd": "4 Zn (3 at 2.56 and 1 at 2.76 Å), 3 Sc at 2.91 Å and 3 La at 3.31 Å", "Zn": "4 Pd (3 at 2.56 and 1 at 2.76 Å), 3 Sc at 2.91 Å and 3 La at 3.31 Å"}, "shortest_distances_of_other_pairs_Å": {"Zn–Zn": 3.76, "Pd–Pd": 3.77}, "lowest_mixture_of_other_formulas": [{"formula": "LaPdZn", "space_group": "Pnma", "share_of_atoms": 0.5, "formation_energy_eV_per_atom": -0.723, "structure_is_from": "the Materials Project"}, {"formula": "ScPdZn", "space_group": "Cmcm", "share_of_atoms": 0.5, "formation_energy_eV_per_atom": -0.739, "structure_is_from": "the Materials Project"}], "energy_above_that_mixture_meV_per_atom": 27}, "structure": {"cell": {"a": 4.443, "c": 6.955}, "sites": [["La", "1a", 0, 0, 0], ["Sc", "1b", 0, 0, 0.5], ["Pd", "2d", "1/3", "2/3", 0.3012], ["Zn", "2d", "1/3", "2/3", 0.6981]], "relaxed_in": "r²SCAN", "before_relaxation": {"source": "a calculated one from the Alexandria database", "space_group": "P-3m1", "cell": {"a": 4.483, "c": 6.936}, "sites": [["La", "1a", 0, 0, 0], ["Sc", "1b", 0, 0, 0.5], ["Pd", "2d", "1/3", "2/3", 0.2992], ["Zn", "2d", "1/3", "2/3", 0.7019]]}}, "notes_on_the_results": {"notes": ["The formation energy is relative to double hcp La, hcp Sc (ferromagnetic in r²SCAN, unlike the real metal; the moments lower that metal by about 40 meV per Sc atom), fcc Pd (ferromagnetic in r²SCAN, unlike the real metal; the moments lower that metal by about 10 meV per Pd atom) and hcp Zn.", "No lower state came from starting with parallel or opposed spins."]}, "run_times": {"relaxation_and_ground_state": ["The learned potential PET-MAD, first guess at the structure, which DFT may not use (6 atoms): 8 s on 4 vCPUs (AMD EPYC).", "r²SCAN single point, 9 runs: from 8 s (6 atoms, 100 k-points, spin-polarised) to 22 s (12 atoms, 192 k-points, spin-polarised, light settings) on 4 vCPUs (AMD EPYC), summing to 1.7 min.", "r²SCAN single point, 2 runs (12 atoms, spin-polarised, light settings): 14 s (160 k-points) and 20 s (256 k-points) on 16 vCPUs (AMD EPYC).", "r²SCAN relaxation (6 atoms, 450 k-points, 5 steps): 19 s on 4 vCPUs (AMD EPYC).", "r²SCAN relaxation (6 atoms, 847 k-points, 5 steps): 10 s on 16 vCPUs (AMD EPYC).", "r²SCAN single point with band energies (6 atoms, 450 k-points, bands at 254 k-points): 22 s on 4 vCPUs (AMD EPYC).", "Together these used 22 vCPU-minutes."]}}